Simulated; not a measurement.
{"series": "Mo(CO)5* → Mo(CO)4* + CO*, on the clean faces of conductors", "what_changes": "the face", "about": "These values are gathered from the members' own records, and the series may have further members that aren't given here. A pair of members is compared in the methods that have both. The methods disagree on it if two put it in opposite orders, each by more than any stated margin, and it's otherwise too close to tell if one is within that margin. Signs are counted likewise. A percentage is null where the mean size is within the margin. Agreement between methods doesn't show that they're right.", "quantities": [{"quantity": "the reaction's energy, in eV", "methods_and_checks": ["Plane-wave PAW DFT. rev-vdW-DF2 made the structures and vibrations, from starts that learned potentials proposed, and r²SCAN+rVV10, optB88-vdW and RPBE are single points on those structures. optB88-vdW is close kin to rev-vdW-DF2, so their agreement shows little, and RPBE has no dispersion, so it binds large fragments too weakly. A star marks what is adsorbed. Each fragment is alone in its cell on a clean face, where a film that grows is crowded and rough. Energies are electronic, with no zero-point energy unless they say so. Against 9 binding energies of H, O and small molecules on Ru, Rh and Ir, derived from measurements, the mean absolute error was 0.33 eV (29% of the mean size) in rev-vdW-DF2, 0.49 (43%) in r²SCAN+rVV10, 0.33 (29%) in optB88-vdW and 0.29 (25%) in RPBE. In rev-vdW-DF2, all of them were too strong. RPBE's error is mostly that of NH₃ and two alkanes, which it binds too weakly or not at all. In rev-vdW-DF2, 7 differences between them of over 0.2 eV (0.61 on average) were 25% off, and 100% had the right sign. So rev-vdW-DF2 missed our pass mark (0.2 eV and 25%, with differences under 50% off and 85% right in sign). Trends between faces are barely tested. No measured case had a halogen, a precursor or a large ligand, or was on Mo or a compound. In all 26 whole reactions that were checked against tabulated enthalpies (of metal halides, carbonyls and RuO₄), all four methods put the way from the gaseous precursor to the film too far uphill, by a mean 1.6 to 1.9 eV a molecule (47% to 57% of the mean size). Their spread doesn't show this error, and how it's shared among the steps is unknown."], "members": [{"member": "Mo(110)", "rev-vdW-DF2": -0.79, "r²SCAN+rVV10": -1.03, "optB88-vdW": -0.76, "RPBE": -0.68}, {"member": "Mo(111)", "rev-vdW-DF2": -0.93, "r²SCAN+rVV10": -1.0, "optB88-vdW": -0.92, "RPBE": -1.14}, {"member": "Mo(321)", "rev-vdW-DF2": -1.05, "r²SCAN+rVV10": -1.3, "optB88-vdW": -1.03, "RPBE": -1.04}, {"member": "Mo₃Si(110)", "rev-vdW-DF2": -0.89, "r²SCAN+rVV10": -0.93, "optB88-vdW": -0.97, "RPBE": -1.26}, {"member": "Mo₅Si₃(110)", "note": "Mo(CO)5* has a ligand that touches its Mo only by another atom than the usual C, which is 2.81 Å away.", "rev-vdW-DF2": -0.86, "r²SCAN+rVV10": -0.9, "optB88-vdW": -0.67, "RPBE": -0.27}, {"member": "hexagonal MoSi₂(10-11)", "note": "Mo(CO)5* moves an atom of the slab by 1.01 Å, so it doesn't simply lie on the face as that was cut.", "rev-vdW-DF2": -0.66, "r²SCAN+rVV10": -0.55, "optB88-vdW": -0.61, "RPBE": -1.1}, {"member": "tetragonal MoSi₂(110)", "note": "Mo(CO)5* has a pose 0.54 eV lower in rev-vdW-DF2 that counts as broken, though its Mo–C distance is only 2.95 Å, so its energy depends on where a bond is taken to end. Mo(CO)4* has a ligand that touches its Mo only by another atom than the usual C, which is 3.11 Å away.", "rev-vdW-DF2": -1.29, "r²SCAN+rVV10": -1.37, "optB88-vdW": -1.26, "RPBE": -1.1}, {"member": "tetragonal MoSi₂(112)", "rev-vdW-DF2": -0.43, "r²SCAN+rVV10": -0.39, "optB88-vdW": -0.17, "RPBE": 0.12}, {"member": "β-Mo₂N(001)", "note": "Mo(CO)4* has a ligand that touches its Mo only by another atom than the usual C, which is 3.34 Å away.", "rev-vdW-DF2": -0.14, "r²SCAN+rVV10": -0.13, "optB88-vdW": 0.0, "RPBE": 0.35}]}, {"quantity": "the barrier, as the rise from the reactants to the highest of them, the top and the products, in eV"}]}